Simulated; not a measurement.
{"title": "HBr breaking the last Si–Si back bond of (*Si)SiBr₃, on Si(111), with one H on each top Si atom", "sort": "cleavage of the last back bond", "process": "chemical etching, by neutral molecules or atoms in a vacuum, with no ions, light or solvent", "equation": "(*Si)SiBr₃ + HBr(g) → *SiH + SiBr₄(g)", "notation": "A star marks an atom that is bound to the rest of the solid, a dot a dangling bond, and (g) one molecule or atom in the gas.", "surface": "Si(111), with one H on each top Si atom. In place of one H, a further Si atom with Br, Br and Br was bound to the surface.", "molecules": ["HBr, hydrogen bromide"], "series": [{"series": "A molecule breaks one of a surface atom's bonds (the proton's relay: none; the surface: Si(111), with one H on each top Si atom; the site: 1; the bond: to *Si (a back bond); the atom's end groups: Br₃; the atom's bonds to the solid: 1; the added atom: Si)", "what_changes": "the etchant", "here": "HBr"}, {"series": "A molecule breaks one of a surface atom's bonds (the etchant: HX; the proton's relay: none; the surface: Si(111), with one H on each top Si atom; the site: 1; the bond: to *Si (a back bond); the atom's end groups: X₃; the atom's bonds to the solid: 1; the added atom: Si)", "what_changes": "the halogen X", "here": "Br"}], "method": {"slab": "The slab was cut from the bulk crystal, with 3 bilayers and an H-capped back. The lowest bilayer and its H are held. For this record DFT relaxed all but the 27 held atoms of the slab's 75 (Si₅₅H₁₇Br₃), in a periodic cell of 11.53 by 11.53 Å at 120° (1.15 nm²) that is 25 Å high. The cell's sides and the held atoms' places were set beforehand, with our DFT code, another plane-wave PAW code.", "dft": "Plane-wave PAW DFT in VASP 6.6.1, with a cutoff of 500 eV, a 2×2 mesh of k-points shifted from Γ by 0.5 and 0.5 of a step, Gaussian smearing of 0.01 eV and a dipole correction. Each gas is one molecule in a box, at the same cutoff. The PAW datasets are VASP's Br_GW, H_GW and Si, whose projectors are applied in real space on slabs. Structures were converged on r²SCAN+rVV10's own forces, to 0.03 eV/Å unless a doubt says otherwise, by our optimiser, in which a learned potential only chooses the next point. Each energy is then a single point from a fresh start, with its total moment held at a whole number. Where a closed shell on a slab had orbitals that polarise easily, or a narrow gap, a start with opposed moments was tried too, and a triplet if that won, if the gap was narrow or, in r²SCAN+rVV10, if one atom had filled and empty levels close together. A molecule with a small gap was tried at other total moments. Other methods began from r²SCAN+rVV10's moments, and on a slab kept an open shell's total. The lowest state is given, and that search can miss a lower one. The values in HSE06-D3(BJ), rev-vdW-DF2 and RPBE are such single points on r²SCAN+rVV10's structures, and not those methods' own minima or saddles. RPBE has no dispersion term, so can put a state that dispersion binds, as it does a large adsorbed molecule, far too high. Short launches in RPBE start each run, seed its spins, and print the charges of r²SCAN+rVV10's orbitals, which they then hold still. Their energies and forces, of which VASP can warn, aren't used. HSE06's exact exchange is on VASP's coarser grid (PRECFOCK = Fast), which by an estimate puts about 1% of such cases off by 0.02 to 0.05 eV, or over 10% of a small value.", "search": "Paths were searched with the potential PET-MAD (PET-MAD-S 1.6, learned from r²SCAN without spin), with D3(BJ) added. From 1 choice of reacting atoms it relaxed 240 poses with the bonds half made, tried to climb from 3 of them to saddles, and drove the bonds from 78 other starts, and found 0 paths. One of the lowest paths was then tried in DFT. A path, or another reaction altogether, may exist. Beside those counts, a second search from 23 new starts, with another learned potential, offered DFT one further path. The lowest product was also sought by a second search, from new starts.", "zero_point_terms": "They are harmonic, from the vibrations of 10 atoms at and around the reacting bonds, with all the others held. DFT's are from central differences of 0.03 Å, which soften the turning of an X–H, so that a free H₂'s or HF's reads up to about 200i cm⁻¹. "}, "known_errors": ["Where 17 saddles from the same search were set against experiments, mostly for small molecules on silicon and metals, r²SCAN+rVV10's energy from the gas was off by 0.38 eV on average (70% of their mean size), and too low in 16. Against seven measured activation energies of eliminations from silanes, halodisilanes and germanes in the gas, r²SCAN+rVV10 with zero-point terms was off by 0.18 eV on average (8%), and missed our mark on the changes between like reactions (0.28 eV off, or about 100% of their mean size). On those molecules ωB97M-V (7%) and CCSD(T) (5%) met our marks. The highest step of one atom's removal didn't predict the measured activation energies of eight whole etches of Si and SiO₂, and missed our mark. Three of those, all by halogens or their atoms, had a stage for which no path to a stable product was found, and the other five were off by 0.8 eV on average (about 80%). These checks, and any counts of repeated searches, are from calculations in our DFT code, another code. The quickest 26 of 28 steps that were searched afresh in both codes had the same sort of outcome, though in one a search found only a part of the path. Their r²SCAN+rVV10 barriers and other energies differed by a mean 0.018 eV (under 2%), and by at most 0.05 eV but for two reaction energies (0.13 and 0.28 eV), whose searches probably found different products. The other 2 weren't compared.", "In a random 44 steps with a whole barrier, a harder search from another seed moved that by a mean 0.04 eV (3%), and lowered no highest saddle by over 0.05 eV, but in two it found only a barrier 0.3 or 0.5 eV (5 or 48%) higher. Of eight with a partial or stray path, it lowered one by 1.05 eV (75% of those barriers' mean). Of 11 with no barrier, it gave a saddle in one. ", "Energies are electronic ones, extrapolated to no smearing, with no zero-point, thermal or entropy terms and no spin–orbit coupling. They hold for this slab and coverage, and the slab's size wasn't varied for this case."], "reacting_bonds": {"mechanism_searched": "The reacting Si atom gains Br, and the Si atom from which it parts gains H.", "where_the_product's_search_began": "directly", "bonds_to_form": ["Si72–Br76", "Si46–H77"], "bonds_to_break": ["Br76–H77", "Si72–Si46"]}, "outcome": "No path for this step was found, so the barrier is unknown. The search ended thus: “It reacted in another way first.” The product is the lowest that a separate search with the potential found, relaxed by DFT.", "values": [{"quantity": "barrier", "definition": "No path was found.", "eV": null}, {"quantity": "adsorption energy", "definition": "The energy of the adsorbed complex less that of the reactants apart. It's negative where the gas binds, before it reacts. Only places near the reacting sites were searched.", "eV": {"r²SCAN+rVV10": -0.22, "HSE06-D3(BJ)": -0.28, "rev-vdW-DF2": -0.24, "RPBE": 0.07}, "agreement": "The slab's 3 methods with dispersion agree on the sign, and span 0.06 eV, or 27% of r²SCAN+rVV10's value. RPBE, without dispersion, has the opposite sign to r²SCAN+rVV10.", "zero_point_term_to_add_eV": {"r²SCAN+rVV10": 0.02}}, {"quantity": "reaction energy", "definition": "The energy of the products apart less that of the reactants apart. It's negative where the step releases energy.", "eV": {"r²SCAN+rVV10": -0.41, "HSE06-D3(BJ)": -0.04, "rev-vdW-DF2": -0.25, "RPBE": -1.0}, "agreement": "The slab's 3 methods with dispersion agree on the sign, and span 0.37 eV, or 90% of r²SCAN+rVV10's value. RPBE, without dispersion, has the same sign as r²SCAN+rVV10.", "zero_point_term_to_add_eV": {"r²SCAN+rVV10": 0.06}}], "states": {"about": "All of these are r²SCAN+rVV10's, unless a key names another method. An atom's number is its place in the cell, and a bonded neighbour is any atom within about 1.3 times the sum of the covalent radii, which at a saddle can be a mere contact. Energies count from the surface before the step, with any arriving gas far away. Stiff vibrations are the harmonic ones above 1300 cm⁻¹, of the atoms around the reacting bonds alone. A slab's gap and edges are those of the whole thin slab at its k-points, surface states and underside included, so they aren't the material's own. Those points omit Γ, so they can overstate even the slab's gap, and serve only to compare states. Where a molecule has no bound empty level, its LUMO is a state of its box. The dipole is the whole cell's, and is positive where its positive end is on top. Bader's charges are left out where their basins were doubtful, and on a slab with covalent bonds between like atoms, where their signs can mislead. Hirshfeld's are on another scale, and are usually several times smaller. ", "in_order": [{"state": "the surface before the step", "is": "a minimum", "lengths_Å": {"Si72–Si46": 2.36}, "bonded_neighbours_Å": {"Si46": "Si43 2.36, Si45 2.36, Si37 2.36, Si72 2.36", "Si72": "Br73 2.22, Br75 2.22, Br74 2.22, Si46 2.36"}, "hirshfeld_charges_e": {"Si46": 0.0, "Si72": 0.21}, "gap_eV": {"r²SCAN+rVV10": 1.43, "HSE06-D3(BJ)": 1.85}, "band_edges_from_the_vacuum_eV": {"r²SCAN+rVV10": {"highest_filled": -5.34, "lowest_empty": -3.91}, "HSE06-D3(BJ)": {"highest_filled": -5.6, "lowest_empty": -3.75}}, "dipole_e_Å": -0.18}, {"state": "the arriving gas", "is": "a molecule of HBr", "lengths_Å": {"Br76–H77": 1.42}, "stiff_vibrations_per_cm": [2650], "bonded_neighbours_Å": {"Br76": "H77 1.42", "H77": "Br76 1.42"}, "hirshfeld_charges_e": {"Br76": -0.09, "H77": 0.09}, "homo_lumo_gap_eV": {"r²SCAN+rVV10": 6.77, "HSE06-D3(BJ)": 7.31}}, {"state": "the adsorbed complex", "is": "a minimum off the path, the lowest that was found with the gas whole, which may lie at another site", "energy_eV": -0.22, "lengths_Å": {"Br76–H77": 1.43, "H77–Br74": 2.63, "Br76–H70": 3.21}, "stiff_vibrations_per_cm": [2531], "bonded_neighbours_Å": {"H70": "Si53 1.49", "Br74": "Si72 2.24", "Br76": "H77 1.43", "H77": "Br76 1.43"}, "hirshfeld_charges_e": {"H70": -0.07, "Br74": -0.02, "Br76": -0.06, "H77": 0.04}, "gap_eV": {"r²SCAN+rVV10": 1.43, "HSE06-D3(BJ)": 1.86}, "dipole_e_Å": -0.24}, {"state": "the surface after the step", "is": "a minimum", "lengths_Å": {"Si46–H77": 1.49}, "stiff_vibrations_per_cm": [2148], "bonded_neighbours_Å": {"Si46": "H77 1.49, Si37 2.35, Si45 2.35, Si43 2.35", "H77": "Si46 1.49"}, "hirshfeld_charges_e": {"Si46": 0.06, "H77": -0.07}, "gap_eV": {"r²SCAN+rVV10": 1.43, "HSE06-D3(BJ)": 1.85}, "band_edges_from_the_vacuum_eV": {"r²SCAN+rVV10": {"highest_filled": -5.05, "lowest_empty": -3.62}, "HSE06-D3(BJ)": {"highest_filled": -5.27, "lowest_empty": -3.42}}, "dipole_e_Å": 0.0}, {"state": "the leaving gas", "is": "a molecule of SiBr₄", "lengths_Å": {"Si72–Br76": 2.19}, "bonded_neighbours_Å": {"Si72": "Br73 2.19, Br76 2.19, Br74 2.19, Br75 2.19", "Br76": "Si72 2.19"}, "hirshfeld_charges_e": {"Si72": 0.27, "Br76": -0.07}, "homo_lumo_gap_eV": {"r²SCAN+rVV10": 5.37, "HSE06-D3(BJ)": 6.1}}]}, "structures": {"about": "Positions in Å of the reacting groups and the atoms that hold them, with the vacuum along +z. The minima and saddles are r²SCAN+rVV10's. The slab is periodic in its plane, so two bonded atoms may be printed a cell apart.", "the surface before the step": "Si37 5.78 5.55 13.80; Si43 1.91 5.55 13.80; Si45 3.85 2.21 13.81; Si46 3.84 4.44 14.57; Si72 3.84 4.44 16.93; Br73 3.84 6.49 17.77; Br74 2.06 3.41 17.77; Br75 5.62 3.41 17.76", "the surface after the step": "Si37 5.77 5.55 13.76; Si43 1.92 5.55 13.76; Si45 3.85 2.22 13.77; Si46 3.85 4.44 14.53; H77 3.85 4.44 16.02"}, "run_times": ["relaxations with the learned potential PET-MAD and D3(BJ) (75 atoms): 36 s on 8 vCPUs (AMD EPYC).", "r²SCAN+rVV10 relaxation in VASP, with the learned potential PET-MAD choosing the steps, 2 runs (75 atoms): 416 to 615 s each on 16 vCPUs (AMD EPYC).", "r²SCAN+rVV10 single point in VASP, after a rough start in RPBE, 11 runs (72 to 77 atoms): 212 to 382 s each on 32 vCPUs (AMD EPYC, Intel Xeon).", "search for the step's paths with the learned potential PET-MAD and D3(BJ), 2 runs (77 atoms): 1,647 to 3,480 s each on 16 vCPUs (AMD EPYC).", "starts for a second search with the learned potential PET-MAD and D3(BJ), 2 runs (77 atoms): 109 to 116 s each on 8 vCPUs (AMD EPYC).", "searches for saddles and their ends with a learned potential, and not DFT, 2 runs (77 atoms): 29 to 53 s each on one shared H100.", "single points on a second search's paths with the learned potential PET-MAD and D3(BJ), 2 runs (77 atoms): 50 to 76 s each on 4 vCPUs (AMD EPYC).", "r²SCAN+rVV10 relaxation in VASP, with the learned potential PET-MAD choosing the steps, 9 runs (72 to 77 atoms): 184 to 436 s each on 32 vCPUs (AMD EPYC, Intel Xeon).", "r²SCAN+rVV10 relaxation of a molecule in VASP, with the learned potential PET-MAD choosing the steps, 3 runs (2 to 5 atoms): 61 to 286 s each on 8 vCPUs (AMD EPYC, Intel Xeon).", "r²SCAN+rVV10 single point of a molecule in VASP, after a rough start in RPBE, 3 runs (2 to 5 atoms): 95 to 195 s each on 8 vCPUs (AMD EPYC, Intel Xeon).", "r²SCAN+rVV10 search for saddles and their ends in VASP, with the learned potential PET-MAD choosing the steps, 2 runs (77 atoms): 27,938 to 34,839 s each on 32 vCPUs (AMD EPYC, Intel Xeon).", "search for the lowest product with the learned potential PET-MAD and D3(BJ) (77 atoms): 138 s on 16 vCPUs (AMD EPYC).", "first guesses at the step's saddles with the learned potential PET-MAD and D3(BJ) (77 atoms): 168 s on 16 vCPUs (AMD EPYC).", "relaxations with a learned potential, and not DFT (72 atoms): 11 s on one shared H100.", "checks of the proposed structures with the learned potential PET-MAD and D3(BJ) (77 atoms): 28 s on 8 vCPUs (Intel Xeon).", "rev-vdW-DF2 single point of a molecule in VASP, after a rough start in RPBE, 2 runs (2 to 5 atoms): 32 to 33 s each on 8 vCPUs (AMD EPYC).", "RPBE single point of a molecule in VASP, after a rough start in RPBE, 2 runs (2 to 5 atoms): 15 to 24 s each on 8 vCPUs (AMD EPYC).", "HSE06-D3(BJ) single point of a molecule in VASP, after a rough start in RPBE, 2 runs (2 to 5 atoms): 23 to 38 s each on 8 vCPUs (AMD EPYC).", "rev-vdW-DF2 single point in VASP, after a rough start in RPBE, 4 runs (72 to 77 atoms): 169 to 390 s each on 16 vCPUs (AMD EPYC, Intel Xeon).", "RPBE single point in VASP, after a rough start in RPBE, 4 runs (72 to 77 atoms): 131 to 335 s each on 16 vCPUs (AMD EPYC).", "HSE06-D3(BJ) single point in VASP, after a rough start in RPBE, 4 runs (72 to 77 atoms): 895 to 1,692 s each on 32 vCPUs (AMD EPYC, Intel Xeon).", "r²SCAN+rVV10 force constants by finite differences in VASP, 4 runs (72 to 77 atoms): 2,895 to 6,340 s each on 32 vCPUs (AMD EPYC).", "r²SCAN+rVV10 force constants by finite differences in VASP, 2 runs (2 to 5 atoms): 238 to 731 s each on 8 vCPUs (AMD EPYC)."]}